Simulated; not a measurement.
{"series": "Responses to fields and strains: GaN with n Fe on cation sites, in a cell of 48 formula units, stress-free", "what_changes": "the number n", "about": "These values are gathered from the members' own records, and the series may have further members that aren't given here. A pair of members is compared in the methods that have both. The methods disagree on it if two put it in opposite orders, each by more than any stated margin, and it's otherwise too close to tell if one is within that margin. Signs are counted likewise. A percentage is null where the mean size is within the margin. Agreement between methods doesn't show that they're right.", "quantities": [{"quantity": "the wurtzite phase's static permittivity along c", "methods_and_checks": ["DFT, for one domain at 0 K, from structures that the learned potential PET-MAD proposed. Each functional has its own relaxations. Against measurements, the static permittivity of stress-free cells in r²SCAN+rVV10 had errors of +0 to +1% (2 values) in GaN."], "members": [{"member": "n = 0 (Ga48N48)", "r²SCAN+rVV10": 10.54, "r²SCAN": 10.63, "PBEsol": 11.19, "LDA": 10.7, "HSE06": 10.28}, {"member": "n = 2 (Ga46Fe2N48)", "r²SCAN+rVV10": 10.82, "r²SCAN": 10.91, "PBEsol": 11.65, "LDA": 11.19, "HSE06": 10.48}, {"member": "n = 4 (Ga44Fe4N48)", "note": "Its own record lists a doubt. In PBEsol the wurtzite phase's gap is under 0.6 eV, where a functional's error in the gap can weigh heavily on the responses.", "r²SCAN+rVV10": 11.11, "r²SCAN": 11.2, "PBEsol": 12.11, "HSE06": 10.69}, {"member": "n = 8 (Ga40Fe8N48)", "note": "Its own record lists a doubt. In the wurtzite phase the DFT code warned of lower_energy_magnetic_state.", "r²SCAN+rVV10": 11.7, "r²SCAN": 11.79, "HSE06": 11.13}, {"member": "n = 12 (Ga36Fe12N48)", "note": "Its own record lists a doubt. In r²SCAN+rVV10 and r²SCAN the wurtzite phase's gap is under 0.6 eV, where a functional's error in the gap can weigh heavily on the responses. The wurtzite phase's atoms moved further after its cell was relaxed, which leaves a stress of 0.7 GPa in PBEsol. In the wurtzite phase the DFT code warned of changed_order and changed_spin.", "r²SCAN+rVV10": 12.34, "r²SCAN": 12.44, "HSE06": 11.61}], "agreement": {"margin": 0.05, "all methods": {"on_each_member's_sign": {"agree": 5, "disagree": 0}, "on_each_pair's_order": {"agree": 10, "disagree": 0}}, "r²SCAN against r²SCAN+rVV10": {"on_each_member's_sign": {"agree": 5, "disagree": 0}, "on_each_pair's_order": {"agree": 10, "disagree": 0}, "mean_difference": 0.092, "mean_absolute_difference_as_percent_of_the_mean_size": 0.8, "mean_absolute_difference_in_changes_between_members_as_percent_of_their_mean_size": 0.4}, "HSE06 against r²SCAN+rVV10": {"on_each_member's_sign": {"agree": 5, "disagree": 0}, "on_each_pair's_order": {"agree": 10, "disagree": 0}, "mean_difference": -0.464, "mean_absolute_difference_as_percent_of_the_mean_size": 4.1, "mean_absolute_difference_in_changes_between_members_as_percent_of_their_mean_size": 26.1}, "PBEsol against r²SCAN+rVV10": {"on_each_member's_sign": {"agree": 3, "disagree": 0}, "on_each_pair's_order": {"agree": 3, "disagree": 0}, "mean_difference": 0.827, "mean_absolute_difference_as_percent_of_the_mean_size": 7.6, "mean_absolute_difference_in_changes_between_members_as_percent_of_their_mean_size": 61.4}, "LDA against r²SCAN+rVV10": {"on_each_member's_sign": {"agree": 2, "disagree": 0}, "on_each_pair's_order": {"agree": 1, "disagree": 0}, "mean_difference": 0.265, "mean_absolute_difference_as_percent_of_the_mean_size": 2.5, "mean_absolute_difference_in_changes_between_members_as_percent_of_their_mean_size": 75.0}}}, {"quantity": "the wurtzite phase's e33, in C/m²", "methods_and_checks": ["DFT, for one domain at 0 K, from structures that the learned potential PET-MAD proposed. Each functional has its own relaxations. This quantity wasn't checked against measurements in GaN."], "members": [{"member": "n = 0 (Ga48N48)", "r²SCAN+rVV10": 0.79, "r²SCAN": 0.73, "PBEsol": 0.75, "LDA": 0.81, "HSE06": 0.77}, {"member": "n = 2 (Ga46Fe2N48)", "r²SCAN+rVV10": 0.78, "r²SCAN": 0.72, "PBEsol": 0.74, "LDA": 0.8, "HSE06": 0.76}, {"member": "n = 4 (Ga44Fe4N48)", "note": "Its own record lists a doubt. In PBEsol the wurtzite phase's gap is under 0.6 eV, where a functional's error in the gap can weigh heavily on the responses.", "r²SCAN+rVV10": 0.78, "r²SCAN": 0.72, "PBEsol": 0.75, "HSE06": 0.76}, {"member": "n = 8 (Ga40Fe8N48)", "note": "Its own record lists a doubt. In the wurtzite phase the DFT code warned of lower_energy_magnetic_state.", "r²SCAN+rVV10": 0.78, "r²SCAN": 0.72, "HSE06": 0.76}, {"member": "n = 12 (Ga36Fe12N48)", "note": "Its own record lists a doubt. In r²SCAN+rVV10 and r²SCAN the wurtzite phase's gap is under 0.6 eV, where a functional's error in the gap can weigh heavily on the responses. The wurtzite phase's atoms moved further after its cell was relaxed, which leaves a stress of 0.7 GPa in PBEsol. In the wurtzite phase the DFT code warned of changed_order and changed_spin.", "r²SCAN+rVV10": 0.81, "r²SCAN": 0.75, "HSE06": 0.78}], "agreement": {"margin": 0.015, "all methods": {"on_each_member's_sign": {"agree": 5, "disagree": 0}, "on_each_pair's_order": {"agree": 3, "disagree": 0, "too_close_to_tell": 7}}, "r²SCAN against r²SCAN+rVV10": {"on_each_member's_sign": {"agree": 5, "disagree": 0}, "on_each_pair's_order": {"agree": 4, "disagree": 0, "too_close_to_tell": 6}, "mean_difference": -0.06, "mean_absolute_difference_as_percent_of_the_mean_size": 7.6, "mean_absolute_difference_in_changes_between_members_as_percent_of_their_mean_size": null}, "HSE06 against r²SCAN+rVV10": {"on_each_member's_sign": {"agree": 5, "disagree": 0}, "on_each_pair's_order": {"agree": 3, "disagree": 0, "too_close_to_tell": 7}, "mean_difference": -0.022, "mean_absolute_difference_as_percent_of_the_mean_size": 2.8, "mean_absolute_difference_in_changes_between_members_as_percent_of_their_mean_size": null}, "PBEsol against r²SCAN+rVV10": {"on_each_member's_sign": {"agree": 3, "disagree": 0}, "on_each_pair's_order": {"agree": 0, "disagree": 0, "too_close_to_tell": 3}, "mean_difference": -0.0367, "mean_absolute_difference_as_percent_of_the_mean_size": 4.7, "mean_absolute_difference_in_changes_between_members_as_percent_of_their_mean_size": null}, "LDA against r²SCAN+rVV10": {"on_each_member's_sign": {"agree": 2, "disagree": 0}, "on_each_pair's_order": {"agree": 0, "disagree": 0, "too_close_to_tell": 1}, "mean_difference": 0.02, "mean_absolute_difference_as_percent_of_the_mean_size": 2.5, "mean_absolute_difference_in_changes_between_members_as_percent_of_their_mean_size": null}}}, {"quantity": "the wurtzite phase's d33 with its plane clamped, in pm/V", "methods_and_checks": ["DFT, for one domain at 0 K, from structures that the learned potential PET-MAD proposed. Each functional has its own relaxations. This quantity wasn't checked against measurements in GaN."], "members": [{"member": "n = 0 (Ga48N48)", "r²SCAN+rVV10": 1.96, "r²SCAN": 1.82, "PBEsol": 1.96, "LDA": 1.98, "HSE06": 1.92}, {"member": "n = 2 (Ga46Fe2N48)", "r²SCAN+rVV10": 1.97, "r²SCAN": 1.84, "PBEsol": 1.99, "LDA": 2.01, "HSE06": 1.94}, {"member": "n = 4 (Ga44Fe4N48)", "note": "Its own record lists a doubt. In PBEsol the wurtzite phase's gap is under 0.6 eV, where a functional's error in the gap can weigh heavily on the responses.", "r²SCAN+rVV10": 2.01, "r²SCAN": 1.88, "PBEsol": 2.03, "HSE06": 1.98}, {"member": "n = 8 (Ga40Fe8N48)", "note": "Its own record lists a doubt. In the wurtzite phase the DFT code warned of lower_energy_magnetic_state.", "r²SCAN+rVV10": 2.09, "r²SCAN": 1.95, "HSE06": 2.05}, {"member": "n = 12 (Ga36Fe12N48)", "note": "Its own record lists a doubt. In r²SCAN+rVV10 and r²SCAN the wurtzite phase's gap is under 0.6 eV, where a functional's error in the gap can weigh heavily on the responses. The wurtzite phase's atoms moved further after its cell was relaxed, which leaves a stress of 0.7 GPa in PBEsol. In the wurtzite phase the DFT code warned of changed_order and changed_spin.", "r²SCAN+rVV10": 2.27, "r²SCAN": 2.12, "HSE06": 2.21}], "agreement": {"margin": 0.05, "all methods": {"on_each_member's_sign": {"agree": 5, "disagree": 0}, "on_each_pair's_order": {"agree": 7, "disagree": 0, "too_close_to_tell": 3}}, "r²SCAN against r²SCAN+rVV10": {"on_each_member's_sign": {"agree": 5, "disagree": 0}, "on_each_pair's_order": {"agree": 7, "disagree": 0, "too_close_to_tell": 3}, "mean_difference": -0.138, "mean_absolute_difference_as_percent_of_the_mean_size": 6.7, "mean_absolute_difference_in_changes_between_members_as_percent_of_their_mean_size": 6.8}, "HSE06 against r²SCAN+rVV10": {"on_each_member's_sign": {"agree": 5, "disagree": 0}, "on_each_pair's_order": {"agree": 7, "disagree": 0, "too_close_to_tell": 3}, "mean_difference": -0.04, "mean_absolute_difference_as_percent_of_the_mean_size": 1.9, "mean_absolute_difference_in_changes_between_members_as_percent_of_their_mean_size": 9.5}, "PBEsol against r²SCAN+rVV10": {"on_each_member's_sign": {"agree": 3, "disagree": 0}, "on_each_pair's_order": {"agree": 0, "disagree": 0, "too_close_to_tell": 3}, "mean_difference": 0.0133, "mean_absolute_difference_as_percent_of_the_mean_size": 0.7, "mean_absolute_difference_in_changes_between_members_as_percent_of_their_mean_size": null}, "LDA against r²SCAN+rVV10": {"on_each_member's_sign": {"agree": 2, "disagree": 0}, "on_each_pair's_order": {"agree": 0, "disagree": 0, "too_close_to_tell": 1}, "mean_difference": 0.03, "mean_absolute_difference_as_percent_of_the_mean_size": 1.5, "mean_absolute_difference_in_changes_between_members_as_percent_of_their_mean_size": null}}}, {"quantity": "the wurtzite phase's thickness coupling kt², in %", "methods_and_checks": ["DFT, for one domain at 0 K, from structures that the learned potential PET-MAD proposed. Each functional has its own relaxations. This quantity wasn't checked against measurements in GaN."], "members": [{"member": "n = 0 (Ga48N48)", "r²SCAN+rVV10": 1.6, "r²SCAN": 1.4, "PBEsol": 1.5, "LDA": 1.7, "HSE06": 1.6}, {"member": "n = 2 (Ga46Fe2N48)", "r²SCAN+rVV10": 1.6, "r²SCAN": 1.4, "PBEsol": 1.4, "LDA": 1.6, "HSE06": 1.6}, {"member": "n = 4 (Ga44Fe4N48)", "note": "Its own record lists a doubt. In PBEsol the wurtzite phase's gap is under 0.6 eV, where a functional's error in the gap can weigh heavily on the responses.", "r²SCAN+rVV10": 1.6, "r²SCAN": 1.3, "PBEsol": 1.4, "HSE06": 1.6}, {"member": "n = 8 (Ga40Fe8N48)", "note": "Its own record lists a doubt. In the wurtzite phase the DFT code warned of lower_energy_magnetic_state.", "r²SCAN+rVV10": 1.5, "r²SCAN": 1.3, "HSE06": 1.6}, {"member": "n = 12 (Ga36Fe12N48)", "note": "Its own record lists a doubt. In r²SCAN+rVV10 and r²SCAN the wurtzite phase's gap is under 0.6 eV, where a functional's error in the gap can weigh heavily on the responses. The wurtzite phase's atoms moved further after its cell was relaxed, which leaves a stress of 0.7 GPa in PBEsol. In the wurtzite phase the DFT code warned of changed_order and changed_spin.", "r²SCAN+rVV10": 1.6, "r²SCAN": 1.4, "HSE06": 1.7}], "agreement": {"margin": 0.15, "all methods": {"on_each_member's_sign": {"agree": 5, "disagree": 0}, "on_each_pair's_order": {"agree": 0, "disagree": 0, "too_close_to_tell": 10}}, "r²SCAN against r²SCAN+rVV10": {"on_each_member's_sign": {"agree": 5, "disagree": 0}, "on_each_pair's_order": {"agree": 0, "disagree": 0, "too_close_to_tell": 10}, "mean_difference": -0.22, "mean_absolute_difference_as_percent_of_the_mean_size": 13.9, "mean_absolute_difference_in_changes_between_members_as_percent_of_their_mean_size": null}, "HSE06 against r²SCAN+rVV10": {"on_each_member's_sign": {"agree": 5, "disagree": 0}, "on_each_pair's_order": {"agree": 0, "disagree": 0, "too_close_to_tell": 10}, "mean_difference": 0.04, "mean_absolute_difference_as_percent_of_the_mean_size": 2.5, "mean_absolute_difference_in_changes_between_members_as_percent_of_their_mean_size": null}, "PBEsol against r²SCAN+rVV10": {"on_each_member's_sign": {"agree": 3, "disagree": 0}, "on_each_pair's_order": {"agree": 0, "disagree": 0, "too_close_to_tell": 3}, "mean_difference": -0.167, "mean_absolute_difference_as_percent_of_the_mean_size": 10.4, "mean_absolute_difference_in_changes_between_members_as_percent_of_their_mean_size": null}, "LDA against r²SCAN+rVV10": {"on_each_member's_sign": {"agree": 2, "disagree": 0}, "on_each_pair's_order": {"agree": 0, "disagree": 0, "too_close_to_tell": 1}, "mean_difference": 0.05, "mean_absolute_difference_as_percent_of_the_mean_size": 3.1, "mean_absolute_difference_in_changes_between_members_as_percent_of_their_mean_size": null}}}, {"quantity": "the wurtzite phase's C33, in GPa", "methods_and_checks": ["DFT, for one domain at 0 K, from structures that the learned potential PET-MAD proposed. Each functional has its own relaxations. Against measurements, the stiffness of stress-free cells in r²SCAN+rVV10 had errors of −2 to +5% (5 values) in GaN."], "members": [{"member": "n = 0 (Ga48N48)", "r²SCAN+rVV10": 404.0, "r²SCAN": 399.0, "PBEsol": 382.0, "LDA": 409.0, "HSE06": 401.0}, {"member": "n = 2 (Ga46Fe2N48)", "r²SCAN+rVV10": 396.0, "r²SCAN": 391.0, "PBEsol": 374.0, "LDA": 401.0, "HSE06": 394.0}, {"member": "n = 4 (Ga44Fe4N48)", "note": "Its own record lists a doubt. In PBEsol the wurtzite phase's gap is under 0.6 eV, where a functional's error in the gap can weigh heavily on the responses.", "r²SCAN+rVV10": 388.0, "r²SCAN": 383.0, "PBEsol": 366.0, "HSE06": 386.0}, {"member": "n = 8 (Ga40Fe8N48)", "note": "Its own record lists a doubt. In the wurtzite phase the DFT code warned of lower_energy_magnetic_state.", "r²SCAN+rVV10": 372.0, "r²SCAN": 368.0, "HSE06": 372.0}, {"member": "n = 12 (Ga36Fe12N48)", "note": "Its own record lists a doubt. In r²SCAN+rVV10 and r²SCAN the wurtzite phase's gap is under 0.6 eV, where a functional's error in the gap can weigh heavily on the responses. The wurtzite phase's atoms moved further after its cell was relaxed, which leaves a stress of 0.7 GPa in PBEsol. In the wurtzite phase the DFT code warned of changed_order and changed_spin.", "r²SCAN+rVV10": 355.0, "r²SCAN": 351.0, "HSE06": 356.0}], "agreement": {"margin": 1.5, "all methods": {"on_each_member's_sign": {"agree": 5, "disagree": 0}, "on_each_pair's_order": {"agree": 10, "disagree": 0}}, "r²SCAN against r²SCAN+rVV10": {"on_each_member's_sign": {"agree": 5, "disagree": 0}, "on_each_pair's_order": {"agree": 10, "disagree": 0}, "mean_difference": -4.6, "mean_absolute_difference_as_percent_of_the_mean_size": 1.2, "mean_absolute_difference_in_changes_between_members_as_percent_of_their_mean_size": 2.5}, "HSE06 against r²SCAN+rVV10": {"on_each_member's_sign": {"agree": 5, "disagree": 0}, "on_each_pair's_order": {"agree": 10, "disagree": 0}, "mean_difference": -1.2, "mean_absolute_difference_as_percent_of_the_mean_size": 0.4, "mean_absolute_difference_in_changes_between_members_as_percent_of_their_mean_size": 8.2}, "PBEsol against r²SCAN+rVV10": {"on_each_member's_sign": {"agree": 3, "disagree": 0}, "on_each_pair's_order": {"agree": 3, "disagree": 0}, "mean_difference": -22.0, "mean_absolute_difference_as_percent_of_the_mean_size": 5.6, "mean_absolute_difference_in_changes_between_members_as_percent_of_their_mean_size": 0.0}, "LDA against r²SCAN+rVV10": {"on_each_member's_sign": {"agree": 2, "disagree": 0}, "on_each_pair's_order": {"agree": 1, "disagree": 0}, "mean_difference": 5.0, "mean_absolute_difference_as_percent_of_the_mean_size": 1.2, "mean_absolute_difference_in_changes_between_members_as_percent_of_their_mean_size": 0.0}}}]}